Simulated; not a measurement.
{"formula": "Li3CeSc2Te6", "space_group": "C2/m", "property": "orbital make-up of the electronic states", "method": {"name": "r²SCAN+rVV10, with Löwdin's projections of the states", "program": "our DFT code", "known_error": "In our tests on 61 crystals, our DFT code and VASP agreed within 0.05 eV on a centre and 1 point on a share nine times in ten, but another choice of orbitals often changes a share by 10 to 60% of itself, and typically moves a centre by 0.1 eV, or by 0.3 for an early metal's d and 0.7 for a metal's p."}, "notes": ["Our DFT code projects the states on free atoms' orbitals, made orthogonal by Löwdin's method, and our own script averages over energy, so counts and shares are approximate.", "A shell's centre is the mean energy of the middle 80% of its filled states, over all its element's atoms, and its marks are the means around their 10% and 90% points. Its count includes its share of the bonds, so a formally empty shell has one too.", "Energies are from the valence-band top, and states are counted down to −12 eV, or −17 for Ce 5d, Sc 3d, Te 5s and Te 5p. A shell may have gaps between its marks, so its centre is a mean and needn't be a level. Weight in a distant band can pull a mark far out, and the centre too.", "The shares of the highest filled and the lowest empty state are means over any states that are degenerate with them. Those within 0.3 eV can differ, since a flatter band nearby can outweigh that state.", "The rest of the states lies in shells that aren't named, such as most elements' outer s, or in no orbital, as between the atoms. Most metals' empty p shells aren't projected on, so their neighbours' counts and shares take in part of that weight.", "The d shells of Ce and Sc are wide enough to take in part of the neighbours' states, so their weight in the filled states can be too high.", "These states are calculated without spin–orbit coupling, which would split Ce 4f and Te 5p.", "The remaining notes are on the crystal's structure and ground state.", "r²SCAN leaves the 4f electron of trivalent Ce at the Fermi level, which can make an insulator a metal. A partly filled 4f shell has several states in r²SCAN, and a calculation can end in one that is up to 0.1 eV per atom above the lowest.", "Beside the open 4f shell of trivalent Ce, Eu or Yb, the gap in r²SCAN+rVV10 usually opens at the 4f levels, and was 4 to 8 times too narrow in our tests on five oxides.", "r²SCAN+rVV10 can choose the wrong magnetic order, or give one to a crystal that really has none."], "caution": "The crystal's structure or ground state is in some doubt; see the notes after the results.", "structure": {"cell": {"a": 7.391, "b": 12.81, "c": 7.379, "beta": 109.61}, "sites": [["Li", "2a", 0, 0, 0], ["Li", "4g", 0, 0.3377, 0], ["Ce", "2d", 0, 0.5, 0.5], ["Sc", "4h", 0, 0.1674, 0.5], ["Te", "4i", 0.2293, 0, 0.7506], ["Te", "8j", 0.2392, 0.1772, 0.2507]], "relaxed_in": "r²SCAN+rVV10", "starting_structure": "a calculated one from the Alexandria database"}, "values": {"filled_shells": {"Ce 5d": {"electrons_per_atom": 1.9, "centre_eV": null, "lower_mark_eV": null, "upper_mark_eV": -1.6}, "Ce 4f": {"electrons_per_atom": 1.3, "centre_eV": -0.17, "lower_mark_eV": -1.7, "upper_mark_eV": 0.0}, "Sc 3d": {"electrons_per_atom": 1.6, "centre_eV": -2.6, "lower_mark_eV": null, "upper_mark_eV": -1.6}, "Te 5s": {"electrons_per_atom": 1.7, "centre_eV": -11.0, "lower_mark_eV": -11.5, "upper_mark_eV": -10.0}, "Te 5p": {"electrons_per_atom": 4.8, "centre_eV": -2.6, "lower_mark_eV": -4.0, "upper_mark_eV": -1.3}}, "shares_within_0.3_eV_of_the_valence_band_top_percent": {"Ce 4f": 99}, "shares_within_0.3_eV_of_the_conduction_band_bottom_percent": {"Sc 3d": 60, "Ce 5d": 19, "Ce 4f": 8, "Te 5p": 6, "the rest": 7}, "shares_of_the_highest_filled_state_percent": {"Ce 4f": 100}, "shares_of_the_lowest_empty_state_percent": {"Sc 3d": 62, "Ce 5d": 24, "Te 5p": 5, "the rest": 9}}, "ground_state": {"method": "r²SCAN+rVV10", "program": "our DFT code", "energy_above_hull_meV_per_atom": 28, "magnetic_order": "antiferromagnetic", "kind_of_order_is_decided_in_this_method": false}, "notes_on_the_results": {"notes": ["Part of Ce 5d lies far down, among the s bands, which pull its lower mark down to −10.0 eV, and can pull its centre too, which comes out at −3.41 eV, so neither is given as a value.", "Part of Sc 3d lies far down, among the s bands, which pull its lower mark down to −6.9 eV, so that isn't given as a value.", "The remaining notes are on the crystal's structure and ground state.", "The magnetic order is undecided, since the lowest states are too close to rank with confidence."]}, "run_times": {"this_property": ["Our DFT code, r²SCAN+rVV10 single point with density of states (24 atoms, 60 k-points, 280-point k-mesh for the density of states, spin-polarised): 9.4 min on 16 vCPUs (Intel Xeon)."]}}